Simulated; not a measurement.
{"formula": "Sr3Ag3Zn8", "space_group": "Immm", "property": "relaxed structure and formation energy", "method": {"name": "r²SCAN", "program": "dft", "known_error": "On alloys and other crystals with few anions or none in our tests, it missed measured formation enthalpies by 0.05 eV per atom and volumes by 1.5% on average. Its competing phases and elements may have used any of our builds. Put on one zero, their energies agreed within 0.13 meV per atom in nine of ten, but about one magnetic run in fifty ended in another state."}, "notes": ["A learned potential took the relaxation's first steps, and DFT finished it. No distortion of lower symmetry was looked for, except any that an order of spins or orbitals brings, so the crystal may be unstable against one.", "The hull is built from a list of measured and predicted phases of these elements, in the same method. Most of those were relaxed by a learned potential and then loosely by DFT, which in a few left the potential's cell as it was.", "In our tests the cohesive energies of 22 transition metals missed by 0.4 eV per atom on average, and a compound carries its elements' errors in proportion.", "The states at the Fermi level are averaged over about 0.1 eV.", "A label such as Sr1 counts that element's sites, in the structure's order.", "The formation energy is relative to fcc Sr (ferromagnetic in r²SCAN, unlike the real metal; the moments lower that metal by about 8 meV per Sr atom), fcc Ag and hcp Zn.", "Our list of phases has no other structure of this formula, so none was compared."], "structure": {"cell": {"a": 4.511, "b": 9.43, "c": 13.48}, "sites": [["Sr", "2a", 0, 0, 0], ["Sr", "4i", 0, 0, 0.3072], ["Ag", "2d", 0.5, 0, 0.5], ["Ag", "4h", 0, 0.2178, 0.5], ["Zn", "8l", 0, 0.2787, 0.1306], ["Zn", "8l", 0, 0.3556, 0.3268]], "relaxed_in": "r²SCAN", "before_relaxation": {"source": "a calculated one from the Alexandria database", "space_group": "Immm", "cell": {"a": 4.463, "b": 9.696, "c": 13.774}, "sites": [["Sr", "2a", 0, 0, 0], ["Sr", "4i", 0, 0, 0.3083], ["Ag", "2d", 0.5, 0, 0.5], ["Ag", "4h", 0, 0.216, 0.5], ["Zn", "8l", 0, 0.2777, 0.1312], ["Zn", "8l", 0, 0.3591, 0.3276]]}}, "values": {"formation_energy_eV_per_atom": -0.214, "energy_above_hull_meV_per_atom": 52, "cohesive_energy_eV_per_atom": 2.05, "band_gap_eV": 0.0, "states_at_fermi_level_per_eV_per_atom": 0.45, "unenhanced_sommerfeld_coefficient_mJ_per_K2_per_mol_of_atoms": 1.05, "density_g_per_cm3": 6.43, "volume_Å3_per_atom": 20.48, "magnetic_order": "none", "dimensions_of_bonding": 3, "is_polar": false, "nearest_neighbours_Å": {"Zn–Zn": 2.65, "Ag–Zn": 2.67, "Sr–Zn": 3.16}, "neighbours": {"Sr1": "12 Zn (4 at 3.16 and 8 at 3.52 Å) and 4 Ag at 3.49 Å", "Sr2": "12 Zn at 3.18 to 3.55 Å and 4 Ag (2 at 3.31 and 2 at 3.44 Å)", "Ag1": "4 Zn at 2.73 Å, 4 Ag at 3.05 Å and 4 Sr at 3.44 Å [cuboctahedron]", "Ag2": "6 Zn (2 at 2.67 and 4 at 2.86 Å), 2 Ag at 3.05 Å and 4 Sr (2 at 3.31 and 2 at 3.49 Å)", "Zn1": "3 Zn (2 at 2.65 and 1 at 2.74 Å), 3 Ag (1 at 2.73 and 2 at 2.86 Å) and 4 Sr (1 at 3.16, 2 at 3.18 and 1 at 3.55 Å) [1 more Zn at 3.52 Å]", "Zn2": "4 Zn (2 at 2.65, 1 at 2.72 and 1 at 2.74 Å), 1 Ag at 2.67 Å and 5 Sr (2 at 3.19, 1 at 3.36 and 2 at 3.52 Å)"}, "lowest_mixture_of_other_formulas": [{"formula": "SrZn5", "space_group": "Pnma", "share_of_atoms": 0.615, "formation_energy_eV_per_atom": -0.26, "structure_is_from": "the Materials Project"}, {"formula": "SrAg2", "space_group": "Imma", "share_of_atoms": 0.321, "formation_energy_eV_per_atom": -0.287, "structure_is_from": "the Materials Project"}, {"formula": "Sr4Zn51", "space_group": "R-3", "share_of_atoms": 0.063, "formation_energy_eV_per_atom": -0.219, "structure_is_from": "the Materials Project"}], "energy_above_that_mixture_meV_per_atom": 52}, "notes_on_the_results": {"notes": ["No lower state came from starting with parallel spins."]}, "run_times": {"relaxation_and_ground_state": ["The learned potential PET-MAD, first guess at the structure, which DFT may not use (14 atoms): 10 s on 4 vCPUs (Intel Xeon).", "r²SCAN single point, 2 runs (14 atoms): 11 s (135 k-points, light settings) and 13 s (45 k-points, spin-polarised) on 4 vCPUs (AMD EPYC).", "r²SCAN single point, 3 runs (14 atoms): from 7 s (135 k-points, spin-polarised, light settings) to 12 s (324 k-points) on 16 vCPUs (AMD EPYC), summing to 26 s.", "r²SCAN relaxation, 2 runs (14 atoms, 5 steps): 10 s (135 k-points) and 24 s (324 k-points) on 16 vCPUs (AMD EPYC).", "r²SCAN single point with band energies (14 atoms, 144 k-points, bands at 135 k-points): 18 s on 16 vCPUs (AMD EPYC).", "Together these used 23 vCPU-minutes."]}}